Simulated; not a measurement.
{"formula": "LiTlTiF6", "space_group": "P312", "property": "relaxed structure and formation energy", "method": {"name": "r²SCAN", "program": "our DFT code", "known_error": "On oxides and halides in our tests, it missed measured formation enthalpies by 0.07 eV per atom and volumes by 1% on average. Its competing phases and elements may have used any of our builds. Put on one zero, their energies agreed within 0.13 meV per atom in nine of ten, but about one magnetic run in fifty ended in another state."}, "notes": ["A learned potential took the relaxation's first steps, and DFT finished it. No distortion of lower symmetry was looked for, except any that an order of spins or orbitals brings, so the crystal may be unstable against one.", "The values with spin–orbit coupling rest on a further run, with no atom moved. All the others leave it out. In our tests on six compounds, our DFT code and VASP differed by 0.01 eV per atom on average in the coupling's effect on the formation energy.", "The hull is built from a list of measured and predicted phases of these elements, in the same method. Most of those were relaxed by a learned potential and then loosely by DFT, which in a few left the potential's cell as it was.", "In our tests the cohesive energies of 22 transition metals missed by 0.4 eV per atom on average, and a compound carries its elements' errors in proportion.", "Without spin–orbit coupling, which lowers free atoms of Tl, Pb, Bi and Po, the cohesive energy is too high.", "The formation energy is relative to bcc Li, hcp Tl, ω-Ti (lower in r²SCAN than its usual form) and F₂ molecules.", "Our list of phases has no other structure of this formula, so none was compared.", "The gap of a halide in r²SCAN is typically 25 to 35% too narrow, by our tests."], "values": {"formation_energy_eV_per_atom": -3.238, "energy_above_hull_meV_per_atom": 16, "cohesive_energy_eV_per_atom": 4.75, "band_gap_eV": 3.84, "gap_is_direct": false, "least_direct_gap_eV": 3.88, "density_g_per_cm3": 4.37, "volume_Å3_per_atom": 15.77, "magnetic_order": "none", "formation_energy_with_spin_orbit_eV_per_atom": -3.215, "band_gap_with_spin_orbit_eV": 3.82, "least_direct_gap_with_spin_orbit_eV": 3.87, "dimensions_of_bonding": 3, "is_polar": false, "nearest_neighbours_Å": {"Ti–F": 1.88, "Li–F": 2.02, "Tl–F": 2.79}, "neighbours": {"Li": "6 F at 2.02 Å [LiF₆ octahedron, angles 75 to 98°]", "Tl": "6 F at 2.79 Å [TlF₆ octahedron, angles 77 to 106°]", "Ti": "6 F at 1.88 Å [TiF₆ octahedron, angles 82 to 98°]", "F": "1 Ti at 1.88 Å, 1 Li at 2.02 Å and 1 Tl at 2.79 Å"}, "shortest_distances_of_other_pairs_Å": {"Li–Ti": 3.01}, "lowest_mixture_of_other_formulas": [{"formula": "Li2TiF6", "space_group": "P4_2/mnm", "share_of_atoms": 0.5, "formation_energy_eV_per_atom": -3.507, "structure_is_from": "the Materials Project"}, {"formula": "Tl2TiF6", "space_group": "P-3m1", "share_of_atoms": 0.5, "formation_energy_eV_per_atom": -2.999, "structure_is_from": "the Materials Project"}], "energy_above_that_mixture_meV_per_atom": 16}, "structure": {"cell": {"a": 5.214, "c": 6.027}, "sites": [["Li", "1a", 0, 0, 0], ["Tl", "1d", "1/3", "2/3", 0.5], ["Ti", "1e", "2/3", "1/3", 0], ["F", "6l", 0.3539, 0.0601, 0.8218]], "relaxed_in": "r²SCAN", "before_relaxation": {"source": "a calculated one from the Alexandria database", "space_group": "P312", "cell": {"a": 5.344, "c": 6.036}, "sites": [["Li", "1a", 0, 0, 0], ["Tl", "1d", "1/3", "2/3", 0.5], ["Ti", "1e", "2/3", "1/3", 0], ["F", "6l", 0.3575, 0.0644, 0.82]]}}, "notes_on_the_results": {"notes": ["Through its 6 F, Li shares edges with 3 Ti, and corners with 6 Tl. Through its 6 F, Tl shares corners with 6 Li and 6 Ti. Through its 6 F, Ti shares edges with 3 Li, and corners with 6 Tl.", "No moments survive from a start with parallel spins.", "The band gap is indirect, from A to M. The least direct gap lies at A."]}, "run_times": {"relaxation_and_ground_state": ["The learned potential PET-MAD, first guess at the structure, which DFT may not use (9 atoms): 19 s on 4 vCPUs (Intel Xeon).", "Our DFT code, r²SCAN single point, 2 runs (9 atoms): 4 s (4×4×4 k-mesh) and 8 s (81 k-points, spin-polarised) on 4 vCPUs (Intel Xeon).", "Our DFT code, r²SCAN relaxation (9 atoms, 81 k-points, 7 steps): 11 s on 4 vCPUs (Intel Xeon).", "Our DFT code, r²SCAN relaxation (9 atoms, 294 k-points, 2 steps): 14 s on 16 vCPUs (Intel Xeon).", "Our DFT code, r²SCAN single point with band energies, 3 runs (9 atoms, 81 k-points): from 6 s (bands at 28 k-points) to 10 s (bands at 67 k-points) on 4 vCPUs (Intel Xeon), summing to 23 s.", "Our DFT code, r²SCAN+SOC single point with band energies (9 atoms, 4×4×4 k-mesh, bands at 10 k-points): 10 s on 4 vCPUs (Intel Xeon).", "Together these used 8.7 vCPU-minutes."]}}